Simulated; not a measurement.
{"material": "Ti₂AlN on 6H-SiC(000-1)", "family": "contacts to silicon carbide", "design": {"semiconductor": "6H-SiC", "face": "(000-1)", "contact": "Ti2AlN"}, "name": "Ti₂AlN on 6H-SiC(000-1)", "semiconductor": "6H-SiC", "semiconductor_face": "(000-1)", "contact": "Ti2AlN", "contact_structure": "MAX phase", "contact_space_group": "P6_3/mmc", "spin": "none, so any magnetic order is left out", "terminating_element": null, "segregated_element": null, "method": "Periodic cells of alternating semiconductor and contact, each with two interfaces and its own orientation of the contact, which takes the strain. The learned potential PET-MAD chose each cell's endings and arrangement. Our DFT code then relaxed all but the semiconductor's middle in r²SCAN (PAW, 480 eV). A barrier joins r²SCAN's Fermi level to the bulk's HSE06 band edges through the electrostatic potential in that middle, with spin–orbit coupling in the valence edge. It is the named face's, and the interface energy is the mean of that face's and the opposite one's. The interface energy is against the bulk semiconductor and the strained contact, whose strain energy is the learned potential's, at the chemical potentials given, which are in the middle of any range that is left free, and against the pure element for any added atoms. That with no reservoir has each cell at the potentials that favour it least, of those that the two crystals allow. A relaxation has settled once its forces are under 0.12 eV/Å and the next step promises under 0.03 eV, or once they are under 0.35 eV/Å and two steps have gained under 0.03 eV.", "check_against_measurements": {"summary": "This method failed its comparison with measurements on such contacts. Against 8 published barriers of cleanly laid or reacted contacts on bare 6H-SiC, it was 0.39 eV off (root mean square), and 0.18 eV too high on average. Seven more, on oxygen-covered 3C-SiC, were 0.71 eV too low. Over all 15, the difference between two contacts was 0.51 eV off, which is worse than the 0.41 eV of predicting none, and had the right sign in only 12 of 23 pairs that differ by 0.2 eV or more. Most compounds, and interface energies, are unchecked. The calculated gaps are 0.11 to 0.14 eV under the measured ones in Hara's thesis (Kyoto University). So these values are this method's, and aren't known to be a real contact's.", "properties": {}}, "notes": ["on this polar face the barrier is rough, as the potential's slope in the semiconductor's middle is followed in a straight line to the face", "every interface is clean and at 0 K; the search lets the outer 3 to 4 Å of each crystal mix, which for a reactive metal can take up most or all of the contact, as that may be only 11 Å thick", "the search is short and can miss the lowest arrangement, and the barriers have no image lowering or band bending", "the k-mesh is shifted to leave out the zone's centre, so states at a band's very edge aren't sampled; a negative barrier means that the Fermi level lies in the band, and its size is rough", "VASP supplied the band edges' small steps from the k-mesh to the true extrema, and the spin–orbit shift", "the search could add or remove outer atoms, so the element that meets the contact needn't be the one that usually ends this face"], "caution": "Some of these results are doubtful; see the notes after them.", "electron_barrier_eV": -0.03, "hole_barrier_eV": 2.94, "hse06_band_gap_eV": 2.91, "interface_energy_J_per_m2": -0.62, "interface_energy_with_no_reservoir_J_per_m2": 1.06, "values_are": "means over the cells", "cells_without_a_result": 0, "barrier_standard_error_eV": 0.27, "barrier_standard_error_is": "from the 0.27 eV by which such a contact's cells usually scatter", "chemical_potentials_against_the_elements_eV": {"Si": -0.36, "C": -0.36, "Ti": -0.86, "Al": -1.73, "N": -1.73}, "cells": [{"contact_face": "(0001)", "contact_strains_percent": [3.4, 3.4], "area_angstrom2": 24.6, "formula": "C27Al6N9Si27Ti18", "electron_barrier_eV": -0.03, "hole_barrier_eV": 2.94, "interface_energy_J_per_m2": -0.62, "rough_electron_barrier_at_the_opposite_face_eV": 0.34, "k_mesh": [6, 6, 1], "largest_force_eV_per_angstrom": 0.106, "relaxation_settled": true, "thickest_mixed_layer_angstrom": 0.0, "contact_atoms": 33, "contact_atoms_over_3.6_angstrom_from_the_semiconductors": 24, "structure_from_the_learned_potential": {"lattice_angstrom": [[4.615, 2.664, 0.0], [-4.615, 2.664, 0.0], [-3.083, -0.01, 39.95]], "species": ["Ti", "Ti", "Ti", "N", "N", "N", "Ti", "Ti", "Ti", "Si", "Si", "Si", "C", "C", "C", "Si", "Si", "Si", "C", "C", "C", "Si", "Si", "Si", "C", "C", "C", "Si", "Si", "Si", "C", "C", "C", "Si", "Si", "Si", "C", "C", "C", "Si", "Si", "Si", "C", "C", "C", "Si", "Si", "Si", "C", "C", "C", "Si", "Si", "Si", "C", "C", "C", "Si", "Si", "Si", "C", "C", "C", "Ti", "Ti", "Ti", "N", "N", "N", "Ti", "Ti", "Ti", "Al", "Al", "Al", "Ti", "Ti", "Ti", "N", "N", "N", "Ti", "Ti", "Ti", "Al", "Al", "Al"], "cartesian_positions_angstrom": [[0.004, 1.777, -14.599], [-1.534, 4.441, -14.599], [1.542, 4.441, -14.599], [0.002, 5.33, -13.507], [-1.536, 2.666, -13.507], [1.54, 2.666, -13.507], [0.001, 3.555, -12.32], [3.077, 3.555, -12.32], [-3.076, 3.555, -12.32], [-1.539, 4.443, -10.351], [-0.001, 1.778, -10.351], [1.538, 4.443, -10.351], [3.076, 3.555, -9.772], [1.537, 0.891, -9.772], [-0.0, 3.555, -9.772], [3.078, 3.556, -7.861], [0.001, 3.556, -7.861], [1.54, 0.892, -7.861], [1.54, 2.668, -7.26], [0.002, 0.003, -7.259], [-1.537, 2.668, -7.258], [-1.537, 2.665, -5.346], [0.001, 0.001, -5.346], [1.539, 2.664, -5.347], [1.539, 0.888, -4.728], [-1.538, 0.888, -4.728], [0.001, 3.553, -4.728], [1.538, 0.888, -2.831], [-1.538, 0.888, -2.831], [0.0, 3.553, -2.831], [0.0, 1.776, -2.204], [1.538, 4.441, -2.204], [-1.538, 4.441, -2.204], [0.0, 1.776, -0.317], [1.538, 4.441, -0.317], [-1.538, 4.441, -0.317], [-1.538, 2.664, 0.307], [0.0, 0.0, 0.307], [1.538, 2.664, 0.307], [-1.538, 2.664, 2.2], [0.0, 0.0, 2.2], [1.538, 2.664, 2.2], [0.0, 1.776, 2.831], [1.538, 4.441, 2.831], [-1.538, 4.441, 2.831], [0.0, 1.774, 4.712], [1.538, 4.438, 4.712], [-1.538, 4.439, 4.712], [1.538, 0.886, 5.349], [-1.538, 0.886, 5.349], [-0.0, 3.55, 5.349], [1.537, 0.885, 7.22], [-0.001, 3.549, 7.221], [-1.539, 0.885, 7.221], [-1.539, 2.661, 7.858], [-0.001, -0.004, 7.859], [1.538, 2.661, 7.859], [-1.536, 2.661, 9.732], [-4.613, 2.661, 9.732], [1.54, 2.661, 9.732], [-3.075, 3.549, 10.421], [-1.536, 0.884, 10.421], [0.002, 3.549, 10.421], [-0.001, 1.771, 12.039], [-3.078, 1.771, 12.039], [-1.54, 4.436, 12.039], [-1.54, 2.659, 13.15], [-4.616, 2.659, 13.15], [1.537, 2.659, 13.15], [3.075, 3.546, 14.256], [-3.078, 3.546, 14.256], [-0.002, 3.546, 14.256], [-0.003, 1.771, 16.483], [-3.08, 1.771, 16.483], [3.074, 1.771, 16.483], [1.534, 0.881, 18.694], [3.072, 3.545, 18.694], [-0.005, 3.545, 18.694], [1.533, 2.659, 19.813], [-1.544, 2.659, 19.813], [-0.005, -0.006, 19.813], [-0.004, 1.769, 20.935], [-3.081, 1.769, 20.935], [3.072, 1.769, 20.935], [1.536, 0.882, 23.142], [-1.541, 0.882, 23.142], [-0.002, 3.546, 23.142]]}, "structure_relaxed_in_r2scan": {"lattice_angstrom": [[4.615, 2.664, 0.0], [-4.615, 2.664, 0.0], [-3.08, -0.005, 40.029]], "species": ["Ti", "Ti", "Ti", "N", "N", "N", "Ti", "Ti", "Ti", "Si", "Si", "Si", "C", "C", "C", "Si", "Si", "Si", "C", "C", "C", "Si", "Si", "Si", "C", "C", "C", "Si", "Si", "Si", "C", "C", "C", "Si", "Si", "Si", "C", "C", "C", "Si", "Si", "Si", "C", "C", "C", "Si", "Si", "Si", "C", "C", "C", "Si", "Si", "Si", "C", "C", "C", "Si", "Si", "Si", "C", "C", "C", "Ti", "Ti", "Ti", "N", "N", "N", "Ti", "Ti", "Ti", "Al", "Al", "Al", "Ti", "Ti", "Ti", "N", "N", "N", "Ti", "Ti", "Ti", "Al", "Al", "Al"], "cartesian_positions_angstrom": [[0.0, 1.778, -14.646], [-1.538, 4.443, -14.646], [1.539, 4.443, -14.646], [0.0, 5.33, -13.557], [-1.538, 2.666, -13.557], [1.539, 2.666, -13.557], [0.0, 3.55, -12.381], [3.077, 3.55, -12.381], [-3.076, 3.55, -12.381], [-1.538, 4.439, -10.38], [0.0, 1.774, -10.38], [1.539, 4.439, -10.38], [3.077, 3.551, -9.743], [1.539, 0.886, -9.743], [0.0, 3.551, -9.743], [3.078, 3.554, -7.865], [0.001, 3.554, -7.865], [1.539, 0.89, -7.865], [1.539, 2.666, -7.242], [0.001, 0.002, -7.242], [-1.538, 2.666, -7.242], [-1.539, 2.665, -5.348], [-0.0, 0.0, -5.349], [1.538, 2.665, -5.349], [1.538, 0.889, -4.716], [-1.539, 0.888, -4.716], [-0.001, 3.553, -4.716], [1.538, 0.888, -2.831], [-1.538, 0.888, -2.831], [0.0, 3.553, -2.831], [0.0, 1.776, -2.204], [1.538, 4.441, -2.204], [-1.538, 4.441, -2.204], [0.0, 1.776, -0.317], [1.538, 4.441, -0.317], [-1.538, 4.441, -0.317], [-1.538, 2.664, 0.307], [0.0, 0.0, 0.307], [1.538, 2.664, 0.307], [-1.538, 2.664, 2.2], [0.0, 0.0, 2.2], [1.538, 2.664, 2.2], [0.0, 1.776, 2.831], [1.538, 4.441, 2.831], [-1.538, 4.441, 2.831], [0.0, 1.775, 4.716], [1.538, 4.44, 4.716], [-1.538, 4.44, 4.716], [1.538, 0.887, 5.347], [-1.538, 0.887, 5.347], [-0.0, 3.551, 5.347], [1.537, 0.886, 7.232], [-0.001, 3.55, 7.232], [-1.539, 0.886, 7.232], [-1.54, 2.662, 7.858], [-0.001, -0.003, 7.858], [1.537, 2.662, 7.858], [-1.54, 2.661, 9.748], [-4.616, 2.661, 9.748], [1.537, 2.661, 9.748], [-3.078, 3.549, 10.405], [-1.54, 0.885, 10.405], [-0.001, 3.549, 10.405], [-0.002, 1.772, 12.033], [-3.078, 1.772, 12.033], [-1.54, 4.437, 12.033], [-1.54, 2.662, 13.161], [-4.617, 2.662, 13.161], [1.537, 2.662, 13.161], [3.075, 3.549, 14.245], [-3.078, 3.549, 14.245], [-0.002, 3.549, 14.245], [-0.002, 1.771, 16.48], [-3.079, 1.771, 16.48], [3.074, 1.771, 16.48], [1.536, 0.885, 18.687], [3.074, 3.55, 18.687], [-0.003, 3.55, 18.687], [1.536, 2.659, 19.822], [-1.541, 2.659, 19.822], [-0.003, -0.005, 19.822], [-0.003, 1.769, 20.951], [-3.079, 1.769, 20.951], [3.074, 1.769, 20.951], [1.536, 0.883, 23.164], [-1.541, 0.883, 23.164], [-0.003, 3.547, 23.164]]}}], "notes_on_the_results": {"notes": ["at electron barriers under 0.04 eV the Fermi level is inside r²SCAN's own conduction band, whose electrons may hold the barrier up", "a negative interface energy may mean that the two crystals gain by reacting, or may come from where a free chemical potential was put in its range. The barrier is that of the arrangements found, and another search could give a different one", "the search could add or remove atoms at the chemical potentials given, as if from a reservoir, and the interface energy includes what that gained; had the two crystals been their only source, with pure elements left over, the same cells would give 1.06 J/m², or less if those elements reacted in turn"]}, "run_times": ["structure search with the learned potential PET-MAD, 2 runs (87 to 204 atoms): 529 to 627 s each on 16 vCPUs (AMD EPYC).", "r²SCAN relaxation in our DFT code (87 atoms): 75 s on 16 vCPUs (AMD EPYC).", "r²SCAN single point in our DFT code (87 atoms): 265 s on 16 vCPUs (Intel Xeon)."]}